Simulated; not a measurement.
{"formula": "Cr2Ir3B5", "space_group": "Imm2", "property": "Bader charges", "method": {"name": "r²SCAN, with Bader's analysis of the density", "program": "our DFT code", "known_error": "In our tests on over 100 crystals, our DFT code's and VASP's mean charges of an element differed by 0.01 e in the median, and by about 0.3 e at most, in perchlorates, where our DFT code's match a calculation with all the electrons."}, "notes": ["Sites are numbered by element in the order of the structure's list, and are given only where an element's atoms differ by 0.05 e or more.", "A Bader charge is not an oxidation state: in a salt it's usually smaller, and in an alloy it also counts how the atoms share the space.", "Our own script averages the atoms' charges, and gives any maximum of the density on a bond between two like atoms of a non-metal or metalloid to those atoms.", "Electrons between the atoms, as in an electride, count as an atom's unless the density has a maximum there.", "The values leave out spin–orbit coupling.", "The remaining notes are on the crystal's structure and ground state.", "r²SCAN puts the magnetic metals Cr, Fe and Co too low in energy beside many of their compounds, so one that has been made can seem unstable, most of all where that element is among its competing phases.", "r²SCAN can give a metal moments that are too large, or that the real one lacks, and can choose the wrong order."], "caution": "The crystal's structure or ground state is in some doubt; see the notes after the results.", "values": {"mean_charges_e": {"Cr": 1.1, "Ir": -0.49, "B": -0.15}, "charges_of_unlike_sites_e": {"Ir1": -0.58, "Ir2": -0.44, "B1": 0.29, "B2": -0.26, "B3": -0.24}, "mean_basin_volumes_Å3": {"Cr": 8.7, "Ir": 16.2, "B": 6.8}}, "structure": {"cell": {"a": 2.848, "b": 15.294, "c": 4.577}, "sites": [["Cr", "4d", 0, 0.3454, 0], ["Ir", "2a", 0, 0, 0.4876], ["Ir", "4d", 0, 0.0943, -0.0028], ["B", "2b", 0, 0.5, 0.3322], ["B", "4d", 0, 0.2197, 0.2007], ["B", "4d", 0, 0.221, 0.7997]], "relaxed_in": "r²SCAN", "starting_structure": "a guess, made by putting other elements into another crystal's structure, and relaxing or resizing it with learned potentials"}, "ground_state": {"method": "r²SCAN", "program": "our DFT code", "energy_above_hull_meV_per_atom": 42, "magnetic_order": "antiferromagnetic"}, "repeats": [{"of": "Bader's analysis", "report": ["The program critic2 divided VASP's r²SCAN density of our DFT code's structure among the atoms by Bader's method.", "Bader charges, in e, as each element's mean: Cr +1.08, Ir −0.49 and B −0.14.", "Where an element's atoms differ, their charges by site are: Ir1 −0.58, Ir2 −0.45, B1 +0.31, B2 −0.25 and B3 −0.24."]}], "notes_on_the_results": {"notes": ["The remaining notes are on the crystal's structure and ground state.", "In its magnetic order, a distortion strains the crystal by up to 0.2%, which is averaged out in the structure that is given."]}, "run_times": {"this_property": ["Our DFT code, r²SCAN single point with Bader charges (20 atoms, 540 k-points, spin-polarised): 1.9 min on 16 vCPUs (AMD EPYC)."]}}